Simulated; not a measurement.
{"formula": "LaAgSn2Se4", "space_group": "P2/m", "property": "spin–orbit splittings at the band edges", "method": {"name": "r²SCAN with spin–orbit coupling", "program": "dft", "known_error": "In our tests on 11 semiconductors with no atom heavier than tellurium, r²SCAN's split-off energies were typically 5% under the measured ones (in Carrier and Wei, arXiv:cond-mat/0403409), while its gaps are usually too narrow, and its spin splittings have had only one test against measurement (Sakano et al., arXiv:1205.3005)."}, "notes": ["The bands, and so the gap, were made self-consistent with spin–orbit coupling, with no atom moved.", "The crystal has an inversion, which with time reversal keeps every level twofold, so no band's spins are split.", "Coordinates of k are in the reciprocal axes of the conventional cell.", "The remaining notes are on the crystal's structure and ground state.", "r²SCAN+rVV10 puts Cu's and Ag's filled d levels too high, so such a compound's gap is typically 0.6 to 1.1 eV too narrow, and can close."], "structure": {"cell": {"a": 7.057, "b": 4.257, "c": 7.547, "beta": 109.54}, "sites": [["Ag", "1a", 0, 0, 0], ["La", "1e", 0.5, 0.5, 0], ["Sn", "1f", 0, 0.5, 0.5], ["Sn", "1g", 0.5, 0, 0.5], ["Se", "2m", 0.2489, 0, 0.7517], ["Se", "2n", 0.2433, 0.5, 0.243]], "relaxed_in": "r²SCAN+rVV10", "starting_structure": "a calculated one from the Alexandria database"}, "values": {"r²SCAN_gap_without_the_coupling_eV": 0.84, "r²SCAN_gap_with_the_coupling_eV": 0.8, "valence_top_at": "zone-boundary point k = (0, 0.5, 0)", "conduction_bottom_at": "zone-boundary point k = (0, 0, 0.5)", "valence_spin_splitting_meV": 0, "valence_spin_splitting_coefficient_α_eV_Å": 0, "conduction_spin_splitting_meV": 0, "conduction_spin_splitting_coefficient_α_eV_Å": 0}, "ground_state": {"method": "r²SCAN+rVV10", "program": "dft", "energy_above_hull_meV_per_atom": 121, "magnetic_order": "none"}, "notes_on_the_results": {"notes": ["Without the coupling, neither edge is a threefold level that lies clear of the other bands, so no split-off energy is given."]}, "run_times": {"this_property": ["r²SCAN single point, 2 runs (8 atoms): 8 s (48 k-points) and 20 s (200 k-points) on 4 vCPUs (AMD EPYC).", "r²SCAN single point with band energies (8 atoms, 96 k-points, bands at 185 k-points): 14 s on 16 vCPUs (AMD EPYC).", "r²SCAN single point with band energies (8 atoms, 96 k-points, bands at 35 k-points): 19 s on 4 vCPUs (AMD EPYC).", "r²SCAN+SOC single point with band energies (8 atoms, 80 k-points, with a search for the band edges over many further k-points): 16 s on 16 vCPUs (AMD EPYC).", "Together these used 11 vCPU-minutes."]}}